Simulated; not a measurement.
{"formula": "NiMn(SeO4)2", "space_group": "P-3m1", "property": "surface energy and band edges", "of": {"face": "(1 0 -1 1)", "termination": "half a plane of Ni, with 2 O at 0.39 Å beneath it as cut"}, "method": {"name": "r²SCAN+U (U = 2.4 eV on Ni and 1.7 eV on Mn) on a slab, with HSE06 for the band edges that are marked so", "program": "dft", "known_error": "Magnets with a gap are untested, and on ten faces of other crystals ionisation energies were on average 0.8 eV too low in r²SCAN and 0.4 eV off in HSE06, and up to 1.7 and 1.1 too low. No slab in those tests had a U."}, "notes": ["The slab was started in the crystal's magnetic order, and no other was tried at the face.", "The band edges are the crystal's own, and leave out the face's states in the gap.", "The moments are sizes, for each element's outermost atoms, however deep those lie. Each is within a sphere whose radius is about 0.4 of its atom's shortest bond, so a change in that bond at the face changes the value by that alone.", "The cut leaves half of one plane on each side, and a face that ends in a whole plane can have very different values.", "The cut breaks 7.2 Ni–O (2.05 Å) and 4.8 Mn–O (2.29 Å) bonds per nm², for the two new faces together.", "With a U, the d or f electrons at a face may have several states, and no other was sought.", "The slab is bare and stoichiometric. A learned potential (PET-OMat) chose its cut and starting positions, from which r²SCAN+U relaxed it, with its middle held. A reconstruction may have been missed.", "The remaining notes are on the crystal's structure and ground state.", "In our tests on oxides, the gap in r²SCAN with a U missed measured ones by 0.5 eV on average, and was about as often too wide as too narrow.", "r²SCAN+U can choose the wrong magnetic order, or give one to a crystal that really has none."], "caution": "Some of these results are doubtful; see the notes after them.", "values": {"surface_energy_J_per_m2": 0.27, "ionisation_energy_eV": 8.59, "electron_affinity_eV": 5.59, "ionisation_energy_hse06_eV": 9.36, "electron_affinity_hse06_eV": 5.23, "gap_at_face_eV": 2.12, "filled_surface_states_above_valence_top_eV": 0.87, "tensile_surface_stress_averaged_over_directions_N_per_m": -0.2, "outer_atoms_move_out_from_slab_middle_A": {"Ni": -2.31}, "moment_within_spheres_of_topmost_atoms_μB": {"Ni": 1.66, "Mn": 4.2}, "their_moment_within_spheres_in_the_crystal_μB": {"Ni": 1.73, "Mn": 4.41}}, "structure": {"cell": {"a": 5.355, "c": 6.209}, "sites": [["Ni", "1a", 0, 0, 0], ["Mn", "1b", 0, 0, 0.5], ["Se", "2d", "1/3", "2/3", 0.3024], ["O", "2d", "1/3", "2/3", 0.5616], ["O", "6i", 0.163, 0.837, 0.2223]], "relaxed_in": "r²SCAN+U (U = 2.4 eV on Ni and 1.7 eV on Mn)", "starting_structure": "a calculated one from the Alexandria database", "slab": {"atoms": 120, "thickness_A": 18.6, "surface_cell": {"a": 8.2, "b": 10.71, "gamma": 109.1}}}, "ground_state": {"method": "r²SCAN+U", "program": "dft", "energy_above_hull_meV_per_atom": 136, "magnetic_order": "antiferromagnetic"}, "notes_on_the_results": {"notes": ["Relaxing moves Ni atoms by up to 2.4 Å, so the values are of a face that has rearranged, and may no longer end as it was cut.", "The surface energy isn't converged with thickness, or else the two slabs' spins or orbitals are in different states: a thinner slab gives 0.36 J/m²."]}, "run_times": {"this_property": ["The learned potential PET-OMat, first guess at the structure, which DFT may not use (24 atoms): 9 s on 4 vCPUs (AMD EPYC).", "The learned potential PET-OMat, screening and relaxations of candidate slabs, 4 runs: from 4.1 min (at most 96 atoms, 1 face) to 18 min (at most 96 atoms, 8 faces) on 16 vCPUs, summing to 40 min.", "r²SCAN+U relaxation in a fixed cell, 6 runs (spin-polarised, cell with vacuum): from 32 s (48 atoms, 6 k-points, 6 steps) to 8.4 min (144 atoms, 3 k-points, 8 steps) on 16 vCPUs, summing to 26 min.", "r²SCAN+U single point, 12 runs (spin-polarised): from 12 s (48 atoms, 20 k-points) to 5.1 min (120 atoms, 6 k-points, cell with vacuum) on 16 vCPUs, summing to 20 min.", "r²SCAN+U single point with band energies, 3 runs (spin-polarised, cell with vacuum): from 90 s (72 atoms, 12 k-points, bands at 18 k-points) to 11 min (144 atoms, 4 k-points, bands at 14 k-points) on 16 vCPUs, summing to 21 min.", "r²SCAN+U single point with band energies (24 atoms, 24 k-points, bands at 1 k-point, spin-polarised): 37 s on 4 vCPUs (Intel Xeon).", "HSE06 single point with band energies (24 atoms, 24 k-points, bands at 4 k-points, spin-polarised): 94 s on 16 vCPUs (Intel Xeon).", "HSE06 single point, 3 runs (spin-polarised, cell with vacuum): from 5.2 min (48 atoms, 6 k-points) to 12 min (72 atoms, 4 k-points) on 16 vCPUs, summing to 27 min.", "Together these used 36 vCPU-hours.", "These runs were for 3 cuts of its faces together."]}}